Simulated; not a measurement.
{"formula": "C11H13NO2", "space_group": "C2", "property": "effective masses", "method": {"name": "r²SCAN+rVV10 without spin–orbit coupling or phonons, as the bare bands' conductivity masses, averaged over each edge's carriers at 300 K", "program": "The DFT code and BoltzTraP2 26.3.1"}, "notes": ["A carrier's mass is the harmonic mean over directions.", "The distance to the next band is the least at one k-point, among the states within 0.1 eV of the edge.", "Values are capped at 50 mₑ. A heavier mass is only rough, and the interpolation's noise can make it far too light.", "Coordinates of k are in the reciprocal axes of the conventional cell.", "The remaining notes are on the crystal's structure and ground state.", "In a crystal of molecules, the gap in r²SCAN+rVV10 was typically 35 to 45% narrower than by G₀W₀ in our tests."], "structure": {"cell": {"a": 14.744, "b": 5.972, "c": 11.757, "beta": 120}, "sites": [["C", "4c", 0.0076, 0, 0.2247], ["C", "4c", 0.0224, 0.8335, 0.3297], ["C", "4c", 0.0371, 0.6488, 0.7014], ["C", "4c", 0.1013, 0.9805, 0.896], ["C", "4c", 0.1074, 0.8784, 0.4642], ["C", "4c", 0.1233, 0.5924, 0.8362], ["C", "4c", 0.1228, 0.739, 0.9422], ["C", "4c", 0.1225, 0.0886, 0.5234], ["C", "4c", 0.1793, 0.7121, 0.5389], ["C", "4c", 0.2033, 0.1217, 0.651], ["C", "4c", 0.2305, 0.4438, 0.2828], ["H", "4c", 0.0248, 0.5343, 0.6227], ["H", "4c", 0.0171, 0.1717, 0.2627], ["H", "4c", 0.0624, 0.682, 0.9638], ["H", "4c", 0.0702, 0.2252, 0.4691], ["H", "4c", 0.0862, 0.0677, 0.0468], ["H", "4c", 0.1183, 0.4163, 0.8577], ["H", "4c", 0.1474, 0.0533, 0.2475], ["H", "4c", 0.1576, 0.0295, 0.8652], ["H", "4c", 0.1658, 0.4613, 0.1829], ["H", "4c", 0.1747, 0.5482, 0.4961], ["H", "4c", 0.199, 0.6109, 0.8401], ["H", "4c", 0.1983, 0.7288, 0.0329], ["H", "4c", 0.2163, 0.2831, 0.6989], ["O", "4c", 0.0847, 0.9613, 0.1874], ["O", "4c", 0.1137, 0.1344, 0.9941], ["N", "4c", 0.2423, 0.2429, 0.3386]], "relaxed_in": "r²SCAN+rVV10", "starting_structure": "a measured one from the Crystallography Open Database"}, "values": {"electron_mass_mₑ": 5.0, "electron_masses_by_direction_mₑ": {"along a": 2.2, "along b": 7.5, "normal to the ab plane": "over 50"}, "electron_density_of_states_mass_mₑ": 5.0, "effective_density_of_conduction_states_at_300_K_per_cm3": 2.8e+20, "conduction_bottom_at": "Γ", "distance_to_the_next_conduction_band_eV": 0.28, "hole_mass_mₑ": 3.7, "hole_masses_by_direction_mₑ": {"at 2° from c": 2.4, "at 2° from the normal to the bc plane": 2.8, "along b": 23}, "hole_density_of_states_mass_mₑ": 4.7, "effective_density_of_valence_states_at_300_K_per_cm3": 2.6e+20, "valence_top_at": "zone-boundary point k = (1, 0, −0.5)", "distance_to_the_next_valence_band_eV": 0.14}, "ground_state": {"method": "r²SCAN+rVV10", "program": "dft", "energy_above_hull_meV_per_atom": 185, "magnetic_order": "none"}, "notes_on_the_results": {"notes": ["Electrons, whose edge lies at Γ: 2.21 mₑ along a, 7.45 along b and 64 normal to the ab plane, with a harmonic mean of 4.98. Their density-of-states mass, with all bands and valleys, is 4.97 mₑ. At the edge's own wavevector, the next band lies 0.45 eV higher. Among the states within 0.1 eV of the edge, that vertical distance falls to about 0.28 eV.", "The remaining notes are on the crystal's structure and ground state.", "Its volume ends 8% smaller than in the measured structure from which it began. The calculation leaves out thermal and zero-point expansion."], "on_the_method": {"known_error": "We have no test on crystals of molecules or on bands as narrow as its electrons' and holes', whose masses depend strongly on the functional, and whose real carriers often hop as small polarons."}}, "run_times": {"this_property": ["r²SCAN+rVV10 single point with band energies, 5 runs (54 atoms, 24 k-points): from 17 s (bands at 36 k-points) to 66 s (bands at 320 k-points) on 16 vCPUs (AMD EPYC), summing to 3.4 min.", "BoltzTraP2, band interpolation and Boltzmann transport (54 atoms, 7 bands, 317 irreducible k-points): 4 s on 4 vCPUs (Intel Xeon).", "Together these used 54 vCPU-minutes."]}}